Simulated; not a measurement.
{"formula": "Mn3PdN", "space_group": "Pm-3m", "property": "phonon spectrum", "method": {"name": "harmonic phonons by finite displacements in r²SCAN", "program": "The DFT code for the forces and phonopy 4.13 for the dynamical matrices, with our own scripts for the force constants, their interpolation and the sums", "known_error": "In our tests on crystals that r²SCAN makes magnetic metals, the highest optical frequency at Γ, without any longitudinal shift, was typically 4% from the measured one and at worst 19% (12 crystals), but it gave a stable ferromagnet (hcp Co) a large imaginary mode in two programs. Those tests had phonopy's usual interpolation, and not this one, which hasn't been tested against measurement. It's least sure for the softest sound waves, which it can make too stiff or too soft, and so for the displacements, above all in layers, chains or molecules."}, "notes": ["The force constants are from frozen waves at 7 distinct wavevectors, on a superlattice that is at least 11 Å across.", "Its magnetic state has less symmetry than its space group, as has any distortion that comes with it, which can split modes, and where it makes two kinds of one named point, the softer is listed.", "The electrons are smeared by 0.15 eV, which weakens any anomaly that comes from the Fermi surface.", "The sums over the modes are given whether or not the crystal survives to each temperature, and leave out anharmonicity, thermal expansion, the electrons' part and the spins' part.", "The k-points can move a metal's low modes far: in our tests a denser mesh raised one by half in one metal, and made a large imaginary one real in another.", "An instability that the Fermi surface causes between the calculated wavevectors could be missed, as could a weak one to a uniform strain.", "The Debye temperature is that of a Debye spectrum with the same mean frequency, and can lie far from the usual one, which rests on the sound waves.", "The remaining notes are on the crystal's structure and ground state.", "r²SCAN can give a metal moments that are too large, or that the real one lacks, and can choose the wrong order.", "r²SCAN's large moments on Mn made several metals' volumes over 5% too large in our tests."], "caution": "The crystal's structure or ground state is in some doubt; see the notes after the results.", "structure": {"cell": {"a": 3.98}, "sites": [["Mn", "3c", 0, 0.5, 0.5], ["Pd", "1a", 0, 0, 0], ["N", "1b", 0.5, 0.5, 0.5]], "relaxed_in": "r²SCAN", "starting_structure": "a measured one from the Crystallography Open Database"}, "values": {"has_imaginary_modes": false, "highest_frequency_cm-1": 613, "optical_frequencies_at_gamma_cm-1": [141, 141, 156, 167, 167, 172, 245, 245, 249, 549, 549, 613], "frequencies_at_zone_boundary_cm-1": {"R": [82, 82, 86, 109, 117, 117, 200, 226, 226, 263, 277, 389, 462, 462, 494], "M": [87, 112, 112, 127, 168, 168, 182, 182, 185, 205, 276, 339, 467, 467, 590], "X": [99, 109, 117, 119, 128, 154, 171, 172, 184, 225, 230, 312, 486, 549, 606]}, "dispersion_cm-1": {"(ζ, 0, 0)": {"ζ = 0": [0, 0, 0, 141, 141, 156, 167, 167, 172, 245, 245, 249, 549, 549, 613], "ζ = 1/8*": [32, 33, 57, 140, 146, 154, 166, 168, 173, 243, 246, 251, 541, 549, 613], "ζ = 1/4*": [62, 65, 95, 135, 147, 159, 162, 170, 177, 238, 239, 269, 521, 548, 610], "ζ = 3/8*": [86, 92, 113, 127, 137, 157, 168, 171, 182, 229, 233, 297, 498, 549, 607], "ζ = 1/2": [99, 109, 117, 119, 128, 154, 171, 172, 184, 225, 230, 312, 486, 549, 606]}, "(ζ, ζ, 0)": {"ζ = 0": [0, 0, 0, 141, 141, 156, 167, 167, 172, 245, 245, 249, 549, 549, 613], "ζ = 1/8*": [46, 47, 77, 144, 146, 153, 162, 171, 175, 243, 245, 253, 538, 543, 612], "ζ = 1/4*": [77, 88, 112, 142, 152, 156, 161, 176, 187, 228, 250, 278, 511, 522, 605], "ζ = 3/8*": [87, 109, 114, 131, 157, 166, 168, 180, 200, 208, 266, 317, 481, 488, 596], "ζ = 1/2": [87, 112, 112, 127, 168, 168, 182, 182, 185, 205, 276, 339, 467, 467, 590]}, "(ζ, ζ, ζ)": {"ζ = 0": [0, 0, 0, 141, 141, 156, 167, 167, 172, 245, 245, 249, 549, 549, 613], "ζ = 1/8*": [53, 56, 93, 144, 147, 156, 160, 172, 177, 241, 242, 258, 537, 542, 606], "ζ = 1/4": [87, 91, 116, 131, 142, 143, 185, 193, 200, 235, 244, 296, 505, 518, 581], "ζ = 3/8*": [91, 98, 100, 116, 118, 123, 198, 219, 221, 248, 263, 354, 475, 483, 531], "ζ = 1/2": [82, 82, 86, 109, 117, 117, 200, 226, 226, 263, 277, 389, 462, 462, 494]}}, "density_of_states": {"bin_width_cm-1": 40, "percent_of_modes": [0, 2, 20, 18, 15, 13, 7, 3, 2, 0, 0, 2, 5, 7, 4, 1]}, "mean_frequency_cm-1": 244, "mean_frequency_by_element_cm-1": {"Mn": 203, "Pd": 116, "N": 494}, "debye_temperature_of_the_mean_frequency_K": 468, "widest_gap_cm-1": 73, "branch_groups": [{"branches": 12, "range_cm-1": [0, 389], "kinetic_energy_percent": {"Mn": 72, "Pd": 25}}, {"branches": 3, "range_cm-1": [462, 613], "kinetic_energy_percent": {"N": 88, "Mn": 12}}], "zero_point_energy_meV_per_atom": 45.4, "vibrational_free_energy_meV_per_atom": {"50 K": 45, "100 K": 43, "200 K": 28, "298 K": 4, "600 K": -109, "1000 K": -317}, "vibrational_entropy_J_per_K_mol_atoms": {"50 K": 2.0, "100 K": 8.1, "200 K": 19.2, "298 K": 27.3, "600 K": 43.5, "1000 K": 55.9}, "isochoric_heat_capacity_J_per_K_mol_atoms": {"50 K": 5.1, "100 K": 12.6, "200 K": 19.1, "298 K": 21.7, "600 K": 24.0, "1000 K": 24.6}, "isochoric_specific_heat_at_298_K_J_per_g_K": 0.38, "mean_on_site_force_constant_N_per_m": {"Mn": 162, "Pd": 90, "N": 211}, "rms_displacement_along_one_axis_at_298_K_Å": {"Mn": 0.076, "Pd": 0.079, "N": 0.069}, "rms_displacement_along_one_axis_at_0_K_Å": {"Mn": 0.043, "Pd": 0.038, "N": 0.053}}, "ground_state": {"method": "r²SCAN", "program": "dft", "energy_above_hull_meV_per_atom": 0, "magnetic_order": "antiferromagnetic"}, "notes_on_the_results": {"notes": ["For the interpolation, each force constant is shared among its pair's periodic images, with weights that fall as the seventh power of their distance, and the shares are then adjusted to meet Born and Huang's conditions of rotational invariance and zero stress. That leaves the modes at the superlattice's own wavevectors as they were calculated.", "The zone's boundary is listed only where a wave doubles the cell. The softest mode there has 88% of its kinetic energy on Mn and 12% on Pd. Mn moves furthest.", "The forces are those of its calculated antiferromagnetic order at 0 K.", "The dispersion's lines are in the reciprocal axes of the conventional cell, and run from Γ up to the wave that doubles the primitive cell. A point with * is interpolated, which is least sure for the lowest branches, and can make a real mode imaginary, or an imaginary one real. The moments make some equivalent directions unlike. Each line is only one of those, and its indices don't say which.", "The remaining notes are on the crystal's structure and ground state.", "In its magnetic order, a distortion strains the crystal by up to 1.2% and shifts atoms by up to 0.05 Å, which is averaged out in the structure that is given."]}, "run_times": {"this_property": ["r²SCAN single point, 35 runs (spin-polarised): from 14 s (10 atoms, 864 k-points) to 4.0 min (40 atoms, 216 k-points) on 16 vCPUs (AMD EPYC), summing to 54 min.", "phonopy, phonon spectrum and thermal properties from given force constants (5 atoms): 2 s on 4 vCPUs (AMD EPYC).", "phonopy, phonon spectrum and thermal properties from given force constants (5 atoms): 1 s on 1 vCPU (Intel Xeon).", "phonopy, phonon density of states from given force constants (5 atoms): 1 s on 1 vCPU (Intel Xeon).", "phonopy, phonon dispersion from given force constants (5 atoms): 1 s on 1 vCPU (Intel Xeon).", "Together these used 14 vCPU-hours."]}}